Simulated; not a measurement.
{"formula": "Y4RuIr3", "space_group": "P4/mmm", "property": "plasma frequency and Fermi velocity", "method": {"name": "r²SCAN", "program": "The DFT code and BoltzTraP2 26.3.1", "known_error": "In our tests on 28 metals, its plasma frequencies missed the measured ones by 13% in the median and were mostly too high, most of all in the magnets Fe and FeSn, at 1.7 and 2.6 times the measured."}, "notes": ["BoltzTraP2 interpolated the bands from 2100 irreducible k-points. The sums over the Fermi surface are at 300 K, without spin–orbit coupling. The plasma frequency is Drude's, unscreened. All electrons are taken to have one mean free path λ, which isn't calculated. Correlations that make electrons heavier are left out."], "caution": "The crystal's structure or ground state is in some doubt; see the notes after the results.", "values": {"plasma_frequency_eV": 4.57, "rms_fermi_velocity_1e5_m_per_s": 6.57, "resistivity_times_mean_free_path_1e-16_ohm_m2": 17.1, "lowest_plasma_frequency_eV": 4.5, "highest_plasma_frequency_eV": 4.72, "resistivity_times_mean_free_path_along_best_axis_1e-16_ohm_m2": 16.3, "resistivity_times_mean_free_path_along_worst_axis_1e-16_ohm_m2": 18.8}, "structure": {"cell": {"a": 3.414, "c": 13.596}, "sites": [["Y", "2g", 0, 0, 0.1229], ["Y", "2g", 0, 0, 0.3741], ["Ru", "1c", 0.5, 0.5, 0], ["Ir", "1d", 0.5, 0.5, 0.5], ["Ir", "2h", 0.5, 0.5, 0.2496]], "relaxed_in": "r²SCAN", "starting_structure": "a calculated one from the Alexandria database"}, "ground_state": {"method": "r²SCAN", "program": "dft", "energy_above_hull_meV_per_atom": 33, "magnetic_order": "none"}, "notes_on_the_results": {"notes": ["The plasma frequency is 4.50 eV in the ab plane and 4.72 along c, with a root mean square of 4.57. On their own k-mesh, these sums have 0.37 states per eV and atom at the Fermi level.", "The resistivity times λ is 16.3 × 10⁻¹⁶ Ω m² in the ab plane and 18.8 along c, with a harmonic mean of 17.1.", "The remaining notes are on the crystal's structure and ground state.", "Another structure of this formula, one built by analogy with a form of LiY₄Ir₃, in space group I4/mmm, lies 12 meV per atom below the crystal."]}, "run_times": {"this_property": ["r²SCAN single point with band energies, 2 runs (8 atoms, 256 k-points): 15 s (bands at 63 k-points) and 17 s (bands at 144 k-points) on 4 vCPUs (AMD EPYC).", "r²SCAN single point with band energies, 8 runs (8 atoms, 256 k-points): from 9 s (bands at 330 k-points) to 17 s (bands at 1,050 k-points) on 16 vCPUs, summing to 99 s.", "BoltzTraP2, band interpolation and Boltzmann transport, 5 runs (8 atoms): from 14 s (9 bands, 840 irreducible k-points) to 40 s (10 bands, 2,100 irreducible k-points) on 4 vCPUs (Intel Xeon), summing to 1.7 min.", "Together these used 35 vCPU-minutes."]}}